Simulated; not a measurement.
{"material": "P6/mmm NbAu₂(11-20) on Fm-3m Co₂MnSi(110)", "family": "joints between two conductors", "design": {"substrate": "Co2MnSi", "film": "NbAu2", "fit": 1}, "method": "One abrupt interface between two stoichiometric slabs in vacuum, at 0 K, with the film strained to the substrate. Indices are on the axes of each space group's standard setting. Each crystal was relaxed beforehand in r²SCAN+rVV10 in VASP. The learned potential PET-MAD ranked its faces and endings, and with D3 chose the arrangement, and but for magnetic metals and some other magnets set the film's thinning and inner displacements and each slab's far face, which DFT holds as they are. r²SCAN+rVV10 in our DFT code (PAW, 480 eV, dipole correction) relaxed up to 6 Å on each side of the interface, and the same atoms of each slab alone, for up to three pairs of endings. The values are those of the pair with the highest work of separation less the cost of its two cuts, which is the potential's less what the bare slabs gain in DFT.", "check_against_measurements": {"summary": "The works were compared with published values for 30 pairs. The 6 pairs of solid elements, whose values rest on estimated surface energies, were 0.27 J/m² off (root mean square), but the 24 of a metal on a carbide, nitride or boride, mostly measured as liquid drops and then raised by 28% (the median by which the solid metals' calculated surface energies exceed their liquids' measured surface tensions), were 1.3 J/m² too high on average, and their differences hardly beat predicting none (1.15 against 1.26 J/m²). The work functions of 41 faces, nearly all of elements, were 0.31 eV off, and 0.11 eV too low on average. Works between other compounds, and the distance, are unchecked. About a fifth of the library was added after this comparison: most of its magnets, ordered alloys and semimetals, every crystal of over 24 atoms, and those with Pr, Nd or a noble gas.", "properties": {"work of separation": {"bar": "missed, with an error in a change of 1.18 J/m², against a bar of 0.45 and 1.44 for predicting no change", "least_change_taken_as_resolved": "1.45 J/m²"}, "contact potential": {"bar": "missed, with an error in a change of 0.41 eV, against a bar of 0.30 and 0.82 for predicting no change", "least_change_taken_as_resolved": "0.45 eV"}}}, "warnings": ["Nothing tests how far the two crystals would react in time, or whether this interface could be grown. Other faces, endings or oxygen contents can give very different values."], "substrate": {"formula": "Co2MnSi", "space_group": "Fm-3m", "lattice_lengths_A": [5.573, 5.573, 5.573], "face": "(110)", "cells_in_the_ending": 1, "outer_planes_before_relaxing": "Co₂MnSi, Co₂MnSi at 2.0 Å", "on_the_relaxed_bare_face": "each element's outermost atom lies at a depth of 0.0 Å for Mn, 0.1 Å for Co and 0.2 Å for Si", "bare_work_function_eV": 4.79}, "film": {"formula": "NbAu2", "space_group": "P6/mmm", "lattice_lengths_A": [4.65, 4.65, 2.733], "face": "(11-20)", "cells_in_the_ending": 1, "outer_planes_before_relaxing": "NbAu₂, NbAu₂ at 2.3 Å", "on_the_relaxed_bare_face": "each element's outermost atom lies at a depth of 0.0 Å for Au and 0.4 Å for Nb", "note": "The lattice lengths are the unstrained crystal's, and the bare levels the strained film's.", "bare_work_function_eV": 5.19}, "fit": "2 cells of NbAu₂(11-20) on 2 of Co₂MnSi(110), with [0001] along [001], in 43.9 Å² and 78 atoms; the film is strained by +1.9% and −2.1% in the plane and +0.7% along its normal", "values": {"work_of_separation_J_per_m2": 3.99, "shortest_distance_across_A": 2.62, "contact_potential_eV": 0.4}, "standard_errors": {}, "definitions": {"work_of_separation_J_per_m2": "The energy to part the interface into two relaxed slabs, with the film still strained.", "shortest_distance_across_A": "The shortest distance between an atom of the substrate and one of the film.", "contact_potential_eV": "The film's work function less the substrate's, on the bare faces that join."}, "search": ["the learned potential PET-MAD, with D3's dispersion, relaxed 32 placings, and has a work of separation of 4.24 J/m² for this one", "Co₂MnSi ends, before relaxing and in one cell of its face, in Co₂MnSi, Co₂MnSi at 2.0 Å", "NbAu₂ ends, before relaxing and in one cell of its face, in NbAu₂, NbAu₂ at 2.3 Å", "the potential has no spin, and was given Ni in place of Co", "in the search, ferromagnetic Co₂MnSi kept its bulk's structure throughout"], "other_endings": [], "bonding": "shortest distance across 2.62 Å (Au–Mn, the film's atom first); contacts within 1.17 times their covalent radii and 0.7 Å of both atoms' shortest: Au–Mn 4.6 per nm² at 2.62 Å, Au–Co 18.2 per nm² at 2.65–2.70 Å, Nb–Mn 4.6 per nm² at 2.67 Å, Au–Si 4.6 per nm² at 2.68–2.69 Å, Nb–Si 4.6 per nm² at 2.75 Å, Nb–Co 9.1 per nm² at 2.97 Å", "structure": {"cell_A": [[0.0, 5.573, 0.0], [-7.881, 0.0, 0.0], [0.0, 0.0, 34.56]], "symbols": "Co Co Mn Si Co Co Mn Si Co Co Mn Si Co Co Mn Si Co Co Mn Si Co Co Mn Si Co Co Mn Si Co Co Mn Si Co Co Mn Si Co Co Mn Si Co Co Mn Si Co Co Mn Si Nb Au Au Nb Au Au Nb Au Au Nb Au Au Nb Au Au Nb Au Au Nb Au Au Nb Au Au Nb Au Au Nb Au Au", "substrate_atoms": 48, "positions_from_the_learned_potential_A": [[-3.94, 4.18, 6.53], [-3.94, 1.39, 6.53], [-1.97, 2.79, 6.53], [-1.97, 0.0, 6.53], [-1.97, 1.39, 8.5], [-1.97, 4.18, 8.5], [-3.94, 0.0, 8.5], [-3.94, 2.79, 8.5], [-3.94, 4.18, 10.47], [-3.94, 1.39, 10.47], [-1.97, 2.79, 10.47], [-1.97, 0.0, 10.47], [-1.97, 1.39, 12.44], [-1.97, 4.18, 12.44], [-3.94, 0.0, 12.44], [-3.94, 2.79, 12.44], [-3.94, 4.18, 14.41], [-3.94, 1.39, 14.41], [-1.97, 2.79, 14.41], [-1.97, 0.0, 14.41], [-1.97, 1.39, 16.38], [-1.97, 4.18, 16.38], [-3.94, 0.0, 16.38], [-3.94, 2.79, 16.38], [0.0, 4.18, 6.53], [0.0, 1.39, 6.53], [-5.91, 2.79, 6.53], [-5.91, 0.0, 6.53], [-5.91, 1.39, 8.5], [-5.91, 4.18, 8.5], [0.0, 0.0, 8.5], [0.0, 2.79, 8.5], [0.0, 4.18, 10.47], [0.0, 1.39, 10.47], [-5.91, 2.79, 10.47], [-5.91, 0.0, 10.47], [-5.91, 1.39, 12.44], [-5.91, 4.18, 12.44], [0.0, 0.0, 12.44], [0.0, 2.79, 12.44], [0.0, 4.18, 14.41], [0.0, 1.39, 14.41], [-5.91, 2.79, 14.41], [-5.91, 0.0, 14.41], [-5.91, 1.39, 16.38], [-5.91, 4.18, 16.38], [0.0, 0.0, 16.38], [0.0, 2.79, 16.38], [-7.88, 4.18, 27.66], [-2.52, 0.0, 28.03], [-5.35, 0.01, 28.03], [-3.94, 4.18, 25.64], [-6.54, 0.0, 25.54], [-1.34, 5.57, 25.54], [-7.88, 4.19, 23.22], [-2.61, 0.01, 23.22], [-5.27, 0.01, 23.22], [-3.94, 4.2, 20.87], [-6.56, 0.0, 20.91], [-1.32, 0.0, 20.91], [-7.88, 4.21, 18.58], [-2.57, 5.57, 18.56], [-5.3, 5.57, 18.56], [-7.88, 1.39, 27.66], [-2.52, 2.79, 28.03], [-5.35, 2.79, 28.03], [-3.94, 1.39, 25.64], [-6.54, 2.79, 25.54], [-1.34, 2.79, 25.54], [-7.88, 1.4, 23.22], [-2.61, 2.8, 23.22], [-5.27, 2.8, 23.22], [-3.94, 1.39, 20.87], [-6.55, 2.79, 20.91], [-1.32, 2.79, 20.91], [-7.88, 1.36, 18.58], [-2.58, 2.78, 18.57], [-5.29, 2.78, 18.57]], "relaxed_positions_A": [[-3.94, 4.18, 6.53], [-3.94, 1.39, 6.53], [-1.97, 2.79, 6.53], [-1.97, 0.0, 6.53], [-1.97, 1.39, 8.5], [-1.97, 4.18, 8.5], [-3.94, 0.0, 8.5], [-3.94, 2.79, 8.5], [-3.94, 4.18, 10.47], [-3.94, 1.39, 10.47], [-1.97, 2.79, 10.47], [-1.97, 0.0, 10.47], [-1.97, 1.39, 12.44], [-1.97, 4.18, 12.44], [-3.94, 0.0, 12.43], [-3.94, 2.79, 12.43], [-3.94, 4.19, 14.4], [-3.94, 1.39, 14.4], [-1.96, 2.79, 14.41], [-1.97, 0.0, 14.44], [-1.92, 1.44, 16.4], [-1.92, 4.14, 16.4], [-3.94, -0.0, 16.38], [-3.94, 2.79, 16.26], [0.0, 4.18, 6.53], [0.0, 1.39, 6.53], [-5.91, 2.79, 6.53], [-5.91, 0.0, 6.53], [-5.91, 1.39, 8.5], [-5.91, 4.18, 8.5], [0.0, 0.0, 8.5], [0.0, 2.79, 8.5], [0.0, 4.18, 10.47], [0.0, 1.39, 10.47], [-5.91, 2.79, 10.47], [-5.91, 0.0, 10.47], [-5.91, 1.39, 12.44], [-5.91, 4.18, 12.44], [-0.0, 0.0, 12.43], [-0.0, 2.79, 12.43], [-0.0, 4.19, 14.39], [-0.0, 1.38, 14.39], [-5.92, 2.79, 14.41], [-5.91, 0.0, 14.44], [-5.96, 1.44, 16.4], [-5.96, 4.14, 16.4], [-0.0, 0.0, 16.39], [-0.0, 2.79, 16.29], [-7.88, 4.17, 27.73], [-2.52, -0.0, 28.1], [-5.35, 0.0, 28.09], [-3.94, 4.17, 25.7], [-6.54, -0.0, 25.61], [-1.34, 5.56, 25.61], [-7.88, 4.18, 23.29], [-2.61, 0.0, 23.29], [-5.27, 0.0, 23.29], [-3.94, 4.2, 20.94], [-6.55, 0.0, 20.97], [-1.32, 0.0, 20.97], [-7.88, 4.17, 18.67], [-2.55, 5.57, 18.6], [-5.33, 5.57, 18.6], [-7.88, 1.39, 27.73], [-2.52, 2.78, 28.1], [-5.35, 2.79, 28.09], [-3.94, 1.39, 25.7], [-6.54, 2.78, 25.61], [-1.34, 2.78, 25.61], [-7.88, 1.39, 23.29], [-2.61, 2.79, 23.29], [-5.27, 2.79, 23.29], [-3.94, 1.38, 20.94], [-6.54, 2.79, 20.96], [-1.33, 2.79, 20.96], [-7.88, 1.4, 18.67], [-2.59, 2.79, 18.58], [-5.29, 2.79, 18.58]], "largest_force_eV_per_A": 0.077}, "run_times": ["structure search with the learned potential PET-MAD and D3 (78 atoms): 100 s on 16 vCPUs (AMD EPYC).", "r²SCAN+rVV10 relaxation of a slab in our DFT code, 3 runs (30 to 78 atoms): 64 to 1,037 s each on 16 vCPUs (AMD EPYC, Intel Xeon).", "r²SCAN+rVV10 single point of a slab in our DFT code, 3 runs (30 to 78 atoms): 24 to 707 s each on 16 vCPUs (AMD EPYC)."]}